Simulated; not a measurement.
{"formula": "CaBi6V4O20", "space_group": "P-1", "property": "elastic stiffness", "method": {"name": "r²SCAN, from the stresses under strains of about 1% with the atoms relaxed, at 0 K", "program": "dft", "known_error": "In our tests of r²SCAN on semiconductors and insulators without moments, the bulk modulus was typically 6% from the measured one (167 crystals), and the shear modulus 4%, mostly too high (57)."}, "notes": ["The constants are the independent ones, in Voigt's notation, with x along a and y in the plane of a and b.", "The first three moduli are a polycrystal's, as Hill's means of Reuss's and Voigt's bounds, and they give the sound speeds and the Debye temperature. The hydrostatic bulk modulus is a single crystal's, in the limit of zero pressure. The minimum conductivity is Cahill's estimate of what vibrations alone would carry in the same solid fully disordered, at high temperature, and isn't the crystal's.", "An elastically stable crystal can still have unstable vibrations.", "The values leave out spin–orbit coupling.", "The remaining notes are on the crystal's structure and ground state.", "With spin–orbit coupling a gap in r²SCAN is usually too narrow, so it needn't be nearer the real one than the gap without."], "caution": "The crystal's structure or ground state is in some doubt; see the notes after the results.", "values": {"bulk_modulus_GPa": 51.3, "shear_modulus_GPa": 31.1, "young_modulus_GPa": 77.6, "poisson_ratio": 0.25, "elastically_stable": true, "elastic_constants_GPa": {"C11": 117, "C12": 14.7, "C13": 35.6, "C22": 109, "C23": 41.8, "C33": 72.5, "C44": 47.4, "C55": 37.1, "C66": 23.5, "C14": -0.7, "C15": -23.2, "C16": -1.5, "C24": 5.4, "C25": 2.6, "C26": 0.3, "C34": 7.7, "C35": -5.5, "C36": 8.8, "C45": 10.3, "C46": 3.0, "C56": 7.4}, "density_g_per_cm3": 6.64, "hydrostatic_bulk_modulus_GPa": 48.8, "bulk_modulus_bounds_GPa": [48.8, 53.7], "shear_modulus_bounds_GPa": [26.8, 35.4], "universal_anisotropy_index": 1.7, "bulk_over_shear_modulus": 1.65, "young_moduli_along_x_y_z_GPa": [88.2, 82.2, 44.1], "linear_compressibilities_along_x_y_z_per_TPa": [6.35, 4.71, 9.42], "longitudinal_sound_speed_km_per_s": 3.74, "transverse_sound_speed_km_per_s": 2.16, "mean_sound_speed_km_per_s": 2.4, "debye_temperature_K": 292, "minimum_lattice_thermal_conductivity_W_per_m_K": 0.75}, "structure": {"cell": {"a": 7.069, "b": 7.882, "c": 9.441, "alpha": 106.35, "beta": 94.35, "gamma": 112.91}, "sites": [["Ca", "1a", 0, 0, 0], ["Bi", "2i", 0.1975, 0.7113, 0.6714], ["Bi", "2i", 0.3491, 0.1334, 0.5214], ["Bi", "2i", 0.4205, 0.7896, 0.0699], ["V", "2i", 0.0553, 0.2704, 0.7635], ["V", "2i", 0.3363, 0.3845, 0.2543], ["O", "2i", 0.0611, 0.8052, 0.4214], ["O", "2i", 0.0961, 0.2243, 0.2652], ["O", "2i", 0.1181, 0.8355, 0.1341], ["O", "2i", 0.1653, 0.5232, 0.8351], ["O", "2i", 0.2462, 0.1882, 0.7595], ["O", "2i", 0.3366, 0.9094, 0.8939], ["O", "2i", 0.3449, 0.2925, 0.0697], ["O", "2i", 0.3565, 0.6188, 0.3082], ["O", "2i", 0.4488, 0.9651, 0.6286], ["O", "2i", 0.4675, 0.6226, 0.6332]], "relaxed_in": "r²SCAN", "starting_structure": "a calculated one from the Materials Cloud three-dimensional crystals database, as copied in the data set Massive Atomic Diversity"}, "ground_state": {"method": "r²SCAN", "program": "dft", "energy_above_hull_meV_per_atom": 0, "magnetic_order": "none"}, "notes_on_the_results": {"notes": ["The remaining notes are on the crystal's structure and ground state.", "The ground state's band edges weren't searched for again with spin–orbit coupling, so its gap with that may be too wide.", "Without spin–orbit coupling, a wide gap in r²SCAN of an oxide of Bi is typically within about 10% of the measured edge of absorption."]}, "run_times": {"this_property": ["r²SCAN relaxation in a fixed cell for the elastic constants, 13 runs (31 atoms, 48 k-points): from 30 s (3 steps) to 72 s (8 steps) on 16 vCPUs (AMD EPYC), summing to 12 min."]}}